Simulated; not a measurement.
{"formula": "CuTeSe3", "space_group": "P-1", "property": "electric field gradients and quadrupole couplings", "method": {"name": "r²SCAN+rVV10", "program": "dft", "known_error": "In our tests on 74 crystals, 83 quadrupole couplings of various elements lay typically 10% from the measured ones, and within 25% four times in five, though small ones can be far off."}, "notes": ["The gradients are for atoms at rest. Vzz is the tensor's principal value of largest size. A coupling is the size of eQVzz/h, for the isotope's tabulated quadrupole moment Q (Stone, IAEA, INDC(NDS)-0833, 2021). A site's number counts its element's sites in the structure's order.", "Spin–orbit coupling is left out, which can move the gradients at and beside Te. In our tests it moved some heavy elements' by next to nothing, and Bi's in Bi₂Se₃ by over half."], "caution": "Some of these results are doubtful; see the notes after them.", "values": {"sites": {"Cu": {"Vzz_1e21_V_per_m2": 5.1, "asymmetry": 0.91, "Vzz_axis": "at 82° to its shortest bond (to Se)", "isotope": "63Cu", "quadrupole_coupling_size_MHz": 27.1, "highest_NQR_line_MHz": 15.3}, "Te": {"Vzz_1e21_V_per_m2": 28.3, "asymmetry": 0.67}, "Se1": {"Vzz_1e21_V_per_m2": 42.3, "asymmetry": 0.71}, "Se2": {"Vzz_1e21_V_per_m2": 36.5, "asymmetry": 0.68}, "Se3": {"Vzz_1e21_V_per_m2": 34.8, "asymmetry": 0.93}}}, "structure": {"cell": {"a": 4.284, "b": 7.939, "c": 8.945, "alpha": 67, "beta": 76.2, "gamma": 88.45}, "sites": [["Cu", "2i", 0.24, 0.4946, 0.1801], ["Te", "2i", 0.0978, 0.09, 0.6699], ["Se", "2i", 0.1737, 0.385, 0.9611], ["Se", "2i", 0.3311, 0.1916, 0.3602], ["Se", "2i", 0.3069, 0.6737, 0.334]], "relaxed_in": "r²SCAN+rVV10", "starting_structure": "a calculated one from the Alexandria database"}, "ground_state": {"method": "r²SCAN+rVV10", "program": "dft", "energy_above_hull_meV_per_atom": 139, "magnetic_order": "none"}, "notes_on_the_results": {"notes": ["By Löwdin's projections, Cu's d orbitals hold 9.67 electrons, and dxy + dx²−y² − (dxz + dyz)/2 − dz² is +0.13, with z along the axis of Vzz. These counts move charge from anions to cations, so they compare only between sites with like neighbours, and to about 0.03 electron. A positive imbalance makes Vzz more positive, but uneven p orbitals, which aren't counted, often outweigh it.", "At Te, Se1, Se2 and Se3, a coarser mesh of k-points may change the gradient by up to a quarter, or by 0.04 × 10²¹ V/m² where it is small.", "Where the asymmetry is near 1, Vzz's sign and axis say little.", "The remaining notes are on the crystal's structure and ground state.", "Started from a learned potential's guess instead, DFT relaxes the crystal into another form, with space group C2/m and 25.26 Å³ per atom, which is 65 meV per atom lower, and which the energy above the hull doesn't count."]}, "run_times": {"this_property": ["r²SCAN+rVV10 single point with electric field gradients, 2 runs (10 atoms): 38 s (735 k-points) and 53 s (1,539 k-points) on 16 vCPUs (AMD EPYC).", "r²SCAN+rVV10 single point (10 atoms, 360 k-points): 42 s on 16 vCPUs (AMD EPYC).", "Together these used 35 vCPU-minutes."]}}